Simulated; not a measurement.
{"formula": "C30H30HgN4", "space_group": "P-1", "property": "orbital make-up of the electronic states", "method": {"name": "r²SCAN+rVV10, with Löwdin's projections of the states", "program": "our DFT code", "known_error": "In our tests on 61 crystals, our DFT code and VASP agreed within 0.05 eV on a centre and 1 point on a share nine times in ten, but another choice of orbitals often changes a share by 10 to 60% of itself, and typically moves a centre by 0.1 eV, or by 0.3 for an early metal's d and 0.7 for a metal's p."}, "notes": ["Our DFT code projects the states on free atoms' orbitals, made orthogonal by Löwdin's method, and our own script averages over energy, so counts and shares are approximate.", "A shell's centre is the mean energy of the middle 80% of its filled states, over all its element's atoms, and its marks are the means around their 10% and 90% points. Its count includes its share of the bonds, so a formally empty shell has one too.", "Energies are from the valence-band top, and states are counted down to −12 eV, or −17 for Hg 5d. A shell may have gaps between its marks, so its centre is a mean and needn't be a level. Weight in a distant band can pull a mark far out, and the centre too.", "The shares of the highest filled and the lowest empty state are means over any states that are degenerate with them. Those within 0.3 eV can differ, since a flatter band nearby can outweigh that state.", "The rest of the states lies in shells that aren't named, such as most elements' outer s, or in no orbital, as between the atoms. Most metals' empty p shells aren't projected on, so their neighbours' counts and shares take in part of that weight.", "These states are calculated without spin–orbit coupling, which would split Hg 5d."], "caution": "Some of these results are doubtful; see the notes after them.", "values": {"filled_shells": {"N 2p": {"electrons_per_atom": 3.3, "centre_eV": -4.78, "lower_mark_eV": -8.8, "upper_mark_eV": -0.7}, "H 1s": {"electrons_per_atom": 0.7, "centre_eV": -6.5, "lower_mark_eV": -10.4, "upper_mark_eV": -3.6}, "Hg 5d": {"electrons_per_atom": 9.8, "centre_eV": -6.03, "lower_mark_eV": -7.4, "upper_mark_eV": -4.9}, "C 2p": {"electrons_per_atom": 2.9, "centre_eV": -5.62, "lower_mark_eV": -9.9, "upper_mark_eV": -1.8}}, "shares_within_0.3_eV_of_the_valence_band_top_percent": {"C 2p": 53, "N 2p": 35, "H 1s": 8, "the rest": 3}, "shares_within_0.3_eV_of_the_conduction_band_bottom_percent": {"C 2p": 69, "N 2p": 21, "H 1s": 1, "the rest": 8}, "shares_of_the_highest_filled_state_percent": {"C 2p": 52, "N 2p": 36, "H 1s": 8, "Hg 5d": 1, "the rest": 3}, "shares_of_the_lowest_empty_state_percent": {"C 2p": 69, "N 2p": 19, "H 1s": 2, "the rest": 10}}, "structure": {"cell": {"a": 6.17, "b": 9.065, "c": 10.615, "alpha": 86.69, "beta": 88.48, "gamma": 86.86}, "sites": [["N", "2i", 0.0207, 0.7312, 0.5632], ["N", "2i", 0.1742, 0.7096, 0.066], ["H", "2i", 0.051, 0.1453, 0.6025], ["H", "2i", 0.1455, 0.326, 0.5975], ["H", "2i", 0.1833, 0.4251, 0.9078], ["H", "2i", 0.1552, 0.0933, 0.2819], ["H", "2i", 0.2222, 0.8987, 0.5043], ["H", "2i", 0.2816, 0.1875, 0.5075], ["H", "2i", 0.279, 0.6165, 0.7472], ["H", "2i", 0.2705, 0.8242, 0.6583], ["H", "2i", 0.2641, 0.1725, 0.7932], ["H", "2i", 0.2773, 0.2859, 0.1263], ["H", "2i", 0.3607, 0.7227, 0.5268], ["H", "2i", 0.3392, 0.4227, 0.4253], ["H", "2i", 0.3849, 0.861, 0.3192], ["H", "2i", 0.4332, 0.6082, 0.2599], ["H", "2i", 0.4892, 0.6284, 0.0325], ["Hg", "1a", 0, 0, 0], ["C", "2i", 0.0259, 0.3819, 0.3507], ["C", "2i", 0.0693, 0.4609, 0.8348], ["C", "2i", 0.1222, 0.5691, 0.744], ["C", "2i", 0.122, 0.2309, 0.541], ["C", "2i", 0.1332, 0.602, 0.1612], ["C", "2i", 0.2291, 0.7964, 0.5634], ["C", "2i", 0.2244, 0.4522, 0.3515], ["C", "2i", 0.2779, 0.5575, 0.2576], ["C", "2i", 0.2863, 0.9616, 0.8963], ["C", "2i", 0.3107, 0.0777, 0.233], ["C", "2i", 0.3613, 0.7151, 0.0117], ["C", "2i", 0.3607, 0.0696, 0.8095], ["C", "2i", 0.3803, 0.1865, 0.1459], ["C", "2i", 0.4197, 0.8318, 0.9185], ["C", "2i", 0.4404, 0.9489, 0.2547]], "relaxed_in": "r²SCAN+rVV10", "starting_structure": "a measured one from the Crystallography Open Database"}, "ground_state": {"method": "r²SCAN+rVV10", "program": "our DFT code", "energy_above_hull_meV_per_atom": 195, "magnetic_order": "none"}, "notes_on_the_results": {"notes": ["What a shell has below the lowest energy that is counted, as in the 2s bands of N, O and F, is left out, so its count can be short. That limit may run through a band here, so the marks and centres of H 1s may depend on it.", "The remaining notes are on the crystal's structure and ground state.", "In our tests on crystals of molecules, so narrow a gap in r²SCAN+rVV10 was typically 25 to 40% narrower than HSE06's, which may itself be too narrow."]}, "run_times": {"this_property": ["Our DFT code, r²SCAN+rVV10 single point with density of states (65 atoms, 36 k-points, 324-point k-mesh for the density of states): 2.9 min on 16 vCPUs (Intel Xeon)."]}}